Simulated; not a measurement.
{"formula": "Zr3TaC4", "space_group": "Cmmm", "property": "electric field gradients and quadrupole couplings", "method": {"name": "r²SCAN", "program": "dft", "known_error": "In our tests on 74 crystals, 83 quadrupole couplings of various elements lay typically 10% from the measured ones, and within 25% four times in five, though small ones can be far off."}, "notes": ["The gradients are for atoms at rest. Vzz is the tensor's principal value of largest size. A coupling is the size of eQVzz/h, for the isotope's tabulated quadrupole moment Q (Stone, IAEA, INDC(NDS)-0833, 2021). A site's number counts its element's sites in the structure's order.", "Spin–orbit coupling is left out, which can move the gradients at and beside Ta. In our tests it moved some heavy elements' by next to nothing, and Bi's in Bi₂Se₃ by over half."], "caution": "Some of these results are doubtful; see the notes after them.", "values": {"sites": {"Zr1": {"Vzz_1e21_V_per_m2": 1.14, "asymmetry": 0.78, "isotope": "91Zr", "quadrupole_coupling_size_MHz": 4.84, "highest_NQR_line_MHz": 1.33}, "Zr2": {"Vzz_1e21_V_per_m2": 1.21, "asymmetry": 0.64, "isotope": "91Zr", "quadrupole_coupling_size_MHz": 5.16, "highest_NQR_line_MHz": 1.45}, "Ta": {"Vzz_1e21_V_per_m2": -5.09, "asymmetry": 0.93, "Vzz_axis": "along b (towards a neighbouring C)", "isotope": "181Ta", "quadrupole_coupling_size_MHz": 390, "highest_NQR_line_MHz": 75.8}, "C1": {"Vzz_1e21_V_per_m2": -0.14, "asymmetry": 0.39}, "C2": {"Vzz_1e21_V_per_m2": 0.08, "asymmetry": 0.05}}}, "structure": {"cell": {"a": 6.575, "b": 9.274, "c": 3.28}, "sites": [["Zr", "2a", 0, 0, 0], ["Zr", "4f", 0.25, 0.25, 0.5], ["Ta", "2b", 0.5, 0, 0], ["C", "4h", 0.2601, 0, 0.5], ["C", "4i", 0, 0.2557, 0]], "relaxed_in": "r²SCAN", "starting_structure": "a calculated one from the Alexandria database"}, "ground_state": {"method": "r²SCAN", "program": "dft", "energy_above_hull_meV_per_atom": 1, "magnetic_order": "none"}, "notes_on_the_results": {"notes": ["By Löwdin's projections, Ta's d orbitals hold 3.58 electrons, and dxy + dx²−y² − (dxz + dyz)/2 − dz² is −0.03, with z along the axis of Vzz. These counts move charge from anions to cations, so they compare only between sites with like neighbours, and to about 0.03 electron. A positive imbalance makes Vzz more positive, but uneven p orbitals, which aren't counted, often outweigh it.", "At Zr1, Zr2, C1 and C2, a coarser mesh of k-points may change the gradient by up to a quarter, or by 0.04 × 10²¹ V/m² where it is small.", "Where the asymmetry is near 1, Vzz's sign and axis say little."]}, "run_times": {"this_property": ["r²SCAN single point with electric field gradients, 2 runs (8 atoms): 9 s (2,000 k-points) and 12 s (3,888 k-points) on 16 vCPUs (AMD EPYC).", "r²SCAN single point (8 atoms, 864 k-points): 19 s on 4 vCPUs (AMD EPYC).", "Together these used 6.9 vCPU-minutes."]}}